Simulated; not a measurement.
{"formula": "Sc2TaCo3", "space_group": "Cmmm", "property": "relaxed structure and formation energy", "method": {"name": "r²SCAN", "program": "dft", "known_error": "On magnetic metals in our tests, it missed measured formation enthalpies by 0.08 eV per atom and volumes by 2% on average. Its competing phases and elements may have used one too. Put on one zero, their energies agreed within 0.13 meV per atom in nine of ten, but about one magnetic run in fifty ended in another state."}, "notes": ["A learned potential took the relaxation's first steps, and DFT finished it. No distortion of lower symmetry was looked for, except any that an order of spins or orbitals brings, so the crystal may be unstable against one.", "The values with spin–orbit coupling rest on a further run, with no atom moved and the spins started along c. All the others leave it out.", "The hull is built from a list of measured and predicted phases of these elements, in the same method. Most of those were relaxed by a learned potential and then loosely by DFT, which in a few left the potential's cell as it was.", "In our tests the cohesive energies of 22 transition metals missed by 0.4 eV per atom on average, and a compound carries its elements' errors in proportion.", "The states at the Fermi level are averaged over about 0.1 eV.", "A label such as Co1 counts that element's sites, in the structure's order.", "Our list of phases has no other structure of this formula, so none was compared.", "r²SCAN puts the magnetic metals Cr, Fe and Co too low in energy beside many of their compounds, so one that has been made can seem unstable, most of all where that element is among its competing phases. In our tests, the formation energies of CoSb, Co₂P, Zr₂Co, HfCo₂, FeGe, FeSi and Cr₃Si lay about 0.1 to 0.2 eV per atom above measured ones, but those of Pt's alloys with Cr or Fe (CrPt₃, FePt, FePt₃ and Fe₃Pt) lay about as far below.", "r²SCAN can give a metal moments that are too large, or that the real one lacks, and can choose the wrong order."], "structure": {"cell": {"a": 4.413, "b": 13.314, "c": 3.093}, "sites": [["Sc", "4i", 0, 0.3319, 0], ["Ta", "2a", 0, 0, 0], ["Co", "2c", 0.5, 0, 0.5], ["Co", "4j", 0, 0.155, 0.5]], "relaxed_in": "r²SCAN", "before_relaxation": {"source": "a calculated one from the Alexandria database", "space_group": "Cmmm", "cell": {"a": 4.415, "b": 13.377, "c": 3.06}, "sites": [["Sc", "4i", 0, 0.3318, 0], ["Ta", "2a", 0, 0, 0], ["Co", "2c", 0.5, 0, 0.5], ["Co", "4j", 0, 0.1514, 0.5]]}}, "values": {"formation_energy_eV_per_atom": -0.3, "energy_above_hull_meV_per_atom": 0, "cohesive_energy_eV_per_atom": 5.33, "band_gap_eV": 0.0, "states_at_fermi_level_per_eV_per_atom": 0.33, "unenhanced_sommerfeld_coefficient_mJ_per_K2_per_mol_of_atoms": 0.78, "density_g_per_cm3": 8.18, "volume_Å3_per_atom": 15.14, "magnetic_order": "ferromagnetic", "kind_of_order_is_decided_in_this_method": true, "net_moment_μB_per_formula_unit": 2.16, "formation_energy_with_spin_orbit_eV_per_atom": -0.303, "band_gap_with_spin_orbit_eV": 0.0, "states_at_fermi_level_with_spin_orbit_per_eV_per_atom": 0.33, "dimensions_of_bonding": 3, "is_polar": false, "nearest_neighbours_Å": {"Ta–Co": 2.58, "Sc–Co": 2.7}, "neighbours": {"Sc": "8 Co (4 at 2.70, 2 at 2.72 and 2 at 2.82 Å), 4 Sc (2 at 3.09 and 2 at 3.10 Å) and 2 Ta at 3.14 Å", "Ta": "8 Co (4 at 2.58 and 4 at 2.69 Å), 2 Ta at 3.09 Å and 4 Sc at 3.14 Å", "Co1": "4 Ta at 2.69 Å, 4 Sc at 2.72 Å and 6 Co (4 at 3.02 and 2 at 3.09 Å)", "Co2": "2 Ta at 2.58 Å, 6 Sc (4 at 2.70 and 2 at 2.82 Å) and 4 Co (2 at 3.02 and 2 at 3.09 Å)"}, "lowest_mixture_of_other_formulas": [{"formula": "Sc3TaCo4", "space_group": "Pmmm", "share_of_atoms": 0.889, "formation_energy_eV_per_atom": -0.3, "structure_is_by_analogy": true}, {"formula": "TaCo", "space_group": "Pm-3m", "share_of_atoms": 0.111, "formation_energy_eV_per_atom": -0.207, "structure_is_from": "the Materials Project"}], "energy_above_that_mixture_meV_per_atom": -10}, "notes_on_the_results": {"notes": ["The formation energy is relative to hcp Sc (ferromagnetic in r²SCAN, unlike the real metal; the moments lower it by about 40 meV per atom), bcc Ta and ferromagnetic fcc Co (lower in r²SCAN than its usual form).", "The relaxed crystal is itself among the listed phases, one from Alexandria."]}, "run_times": {"relaxation_and_ground_state": ["The learned potential PET-OMat, first guess at the structure, which DFT may not use (6 atoms): 9 s on 4 vCPUs (AMD EPYC).", "r²SCAN single point, 10 runs (6 atoms): from 10 s (96 k-points, spin-polarised) to 30 s (972 k-points, spin-polarised) on 4 vCPUs (AMD EPYC), summing to 3.0 min.", "r²SCAN single point, 11 runs (spin-polarised): from 8 s (12 atoms, 288 k-points, light settings) to 40 s (24 atoms, 160 k-points, light settings) on 16 vCPUs (AMD EPYC), summing to 3.0 min.", "r²SCAN relaxation, 3 runs (spin-polarised): from 13 s (6 atoms, 384 k-points, 6 steps) to 24 s (12 atoms, 192 k-points, 6 steps) on 16 vCPUs (AMD EPYC), summing to 60 s.", "r²SCAN single point (12 atoms, 243 k-points, spin-polarised, light settings): 21 s on 16 vCPUs (AMD EPYC).", "r²SCAN single point with band energies (6 atoms, 972 k-points, bands at 375 k-points, spin-polarised): 12 s on 16 vCPUs (AMD EPYC).", "r²SCAN single point with density of states (6 atoms, 256 k-points, 2,048-point k-mesh for the density of states, spin-polarised): 15 s on 16 vCPUs (AMD EPYC).", "r²SCAN+SOC single point with density of states (6 atoms, 256 k-points, 2,048-point k-mesh for the density of states): 69 s on 16 vCPUs (AMD EPYC).", "Together these used 1.8 vCPU-hours."]}}